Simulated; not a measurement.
{"formula": "CoNiPd3", "space_group": "P2_1/m", "property": "relaxed structure and formation energy", "method": {"name": "r²SCAN", "program": "dft", "known_error": "On magnetic metals in our tests, it missed measured formation enthalpies by 0.08 eV per atom and volumes by 2% on average. Its competing phases and elements may have used any of our builds. Put on one zero, their energies agreed within 0.13 meV per atom in nine of ten, but about one magnetic run in fifty ended in another state."}, "notes": ["A learned potential took the relaxation's first steps, and DFT finished it. No distortion of lower symmetry was looked for, except any that an order of spins or orbitals brings, so the crystal may be unstable against one.", "The hull is built from a list of measured and predicted phases of these elements, in the same method. Most of those were relaxed by a learned potential and then loosely by DFT, which in a few left the potential's cell as it was.", "In our tests the cohesive energies of 22 transition metals missed by 0.4 eV per atom on average, and a compound carries its elements' errors in proportion.", "The states at the Fermi level are averaged over about 0.1 eV.", "A label such as Pd1 counts that element's sites, in the structure's order.", "The formation energy is relative to ferromagnetic fcc Co (lower in r²SCAN than its usual form), ferromagnetic fcc Ni and fcc Pd (ferromagnetic in r²SCAN, unlike the real metal; the moments lower that metal by about 10 meV per Pd atom).", "Our list of phases has no other structure of this formula, so none was compared.", "r²SCAN puts the magnetic metals Cr, Fe and Co too low in energy beside many of their compounds, so one that has been made can seem unstable, most of all where that element is among its competing phases. In our tests, the formation energies of CoSb, Co₂P, Zr₂Co, HfCo₂, FeGe, FeSi and Cr₃Si lay about 0.1 to 0.2 eV per atom above measured ones, but those of Pt's alloys with Cr or Fe (CrPt₃, FePt, FePt₃ and Fe₃Pt) lay about as far below.", "r²SCAN can give a metal moments that are too large, or that the real one lacks, and can choose the wrong order."], "values": {"formation_energy_eV_per_atom": 0.009, "energy_above_hull_meV_per_atom": 34, "cohesive_energy_eV_per_atom": 4.33, "band_gap_eV": 0.0, "states_at_fermi_level_per_eV_per_atom": 0.91, "unenhanced_sommerfeld_coefficient_mJ_per_K2_per_mol_of_atoms": 2.15, "density_g_per_cm3": 10.8, "volume_Å3_per_atom": 13.43, "magnetic_order": "ferromagnetic", "kind_of_order_is_decided_in_this_method": true, "net_moment_μB_per_formula_unit": 3.89, "dimensions_of_bonding": 3, "is_polar": false, "nearest_neighbours_Å": {"Co–Ni": 2.51, "Ni–Pd": 2.53, "Co–Pd": 2.58}, "neighbours": {"Co": "3 Ni (1 at 2.51 and 2 at 2.65 Å), 7 Pd at 2.58 to 2.64 Å and 2 Co at 2.78 Å [cuboctahedron]", "Ni": "3 Co (1 at 2.51 and 2 at 2.65 Å), 7 Pd at 2.53 to 2.75 Å and 2 Ni at 2.57 Å [cuboctahedron]", "Pd1": "3 Ni (1 at 2.53 and 2 at 2.65 Å), 3 Co (2 at 2.58 and 1 at 2.64 Å) and 6 Pd at 2.68 to 2.85 Å [cuboctahedron]", "Pd2": "1 Co at 2.59 Å, 8 Pd at 2.68 to 2.80 Å and 3 Ni (2 at 2.68 and 1 at 2.75 Å) [cuboctahedron]", "Pd3": "3 Co (2 at 2.60 and 1 at 2.61 Å), 1 Ni at 2.63 Å and 8 Pd at 2.68 to 2.85 Å [cuboctahedron]"}, "lowest_mixture_of_other_formulas": [{"formula": "Co2NiPd6", "space_group": "Fmmm", "share_of_atoms": 0.6, "formation_energy_eV_per_atom": -0.027, "structure_is_by_analogy": true}, {"formula": "NiPd3", "space_group": "P4/mmm", "share_of_atoms": 0.267, "formation_energy_eV_per_atom": -0.023, "structure_is_by_analogy": true}, {"formula": "CoNi", "space_group": "Pmma", "share_of_atoms": 0.133, "formation_energy_eV_per_atom": -0.024, "structure_is_from": "our own calculations"}], "energy_above_that_mixture_meV_per_atom": 34}, "structure": {"cell": {"a": 5.931, "b": 3.812, "c": 5.942, "beta": 90.58}, "sites": [["Co", "2e", 0.0503, 0.25, 0.3382], ["Ni", "2e", 0.8607, 0.25, 0.9577], ["Pd", "2e", 0.2302, 0.25, 0.7471], ["Pd", "2e", 0.4404, 0.25, 0.148], ["Pd", "2e", 0.67, 0.25, 0.5567]], "relaxed_in": "r²SCAN", "before_relaxation": {"source": "a calculated one from the Alexandria database", "space_group": "P2_1/m", "cell": {"a": 5.941, "b": 3.833, "c": 6.066, "beta": 90.92}, "sites": [["Co", "2e", 0.0486, 0.25, 0.3409], ["Ni", "2e", 0.8614, 0.25, 0.9588], ["Pd", "2e", 0.2292, 0.25, 0.7468], ["Pd", "2e", 0.4403, 0.25, 0.1477], ["Pd", "2e", 0.6704, 0.25, 0.5575]]}}, "run_times": {"relaxation_and_ground_state": ["The learned potential PET-OMat, first guess at the structure, which DFT may not use (10 atoms): 11 s on 4 vCPUs (AMD EPYC).", "r²SCAN single point, 2 runs (10 atoms): 15 s (240 k-points, light settings) and 26 s (72 k-points, spin-polarised) on 4 vCPUs (AMD EPYC).", "r²SCAN single point, 28 runs (spin-polarised): from 11 s (10 atoms, 252 k-points, light settings) to 62 s (20 atoms, 5×5×5 k-mesh, light settings) on 16 vCPUs (AMD EPYC), summing to 14 min.", "r²SCAN relaxation, 3 runs (spin-polarised): from 26 s (10 atoms, 294 k-points, 5 steps) to 2.1 min (20 atoms, 160 k-points, 8 steps) on 16 vCPUs (AMD EPYC), summing to 3.5 min.", "r²SCAN single point, 2 runs (20 atoms, 120 k-points, spin-polarised, light settings): 68 s to 5.6 min each on 16 vCPUs (AMD EPYC).", "r²SCAN single point with band energies, 2 runs (10 atoms, 648 k-points, bands at 227 k-points, spin-polarised): 36 to 45 s each on 16 vCPUs (AMD EPYC).", "Together these used 6.9 vCPU-hours."]}}